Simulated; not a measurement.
{"formula": "Gd2CCl2", "space_group": "P-3m1", "property": "Mössbauer parameters", "of": {"nucleus": "155Gd"}, "method": {"name": "r²SCAN+rVV10", "program": "dft", "known_error": "In our tests its isomer shifts missed 17 measured ones by 0.02 mm/s on average, of a range of 0.7."}, "notes": ["The parameters are for atoms at rest. Velocities are for the γ ray of 86.5 keV. The coupling is eQVzz, for the ground level's tabulated quadrupole moment Q of +1270 mb (Stone, IAEA, INDC(NDS)-0833, 2021).", "The isomer shift is against a source in SmPd₃, from the density at the nucleus by a straight line that is fitted to the measured shifts of 17 sites. Thirteen of those sites are in closely related silicides, and none is in an oxide. In our tests on three metals, Vzz was 0.4 to 1.6 times the measured one.", "Spin–orbit coupling is left out, which can move the gradients at and beside Gd. In our tests it moved some heavy elements' by next to nothing, and Bi's in Bi₂Se₃ by over half.", "The gradients are those of the magnetic state, whose order, uneven filling of the orbitals or slight distortion can give a site a gradient or an asymmetry that the structure's symmetry forbids.", "The remaining notes are on the crystal's structure and ground state.", "r²SCAN+rVV10 can choose the wrong magnetic order, or give one to a crystal that really has none."], "caution": "The crystal's structure or ground state is in some doubt; see the notes after the results.", "values": {"sites": {"Gd": {"isomer_shift_mm_per_s": 0.44, "quadrupole_coupling_mm_per_s": 0.69, "Vzz_1e21_V_per_m2": 1.56, "asymmetry": 0.25, "Vzz_axis": "along c"}}}, "structure": {"cell": {"a": 3.751, "c": 9.214}, "sites": [["Gd", "2d", "1/3", "2/3", 0.1486], ["C", "1a", 0, 0, 0], ["Cl", "2d", "1/3", "2/3", 0.6617]], "relaxed_in": "r²SCAN+rVV10", "starting_structure": "a measured one from the Crystallography Open Database"}, "ground_state": {"method": "r²SCAN+rVV10", "program": "dft", "energy_above_hull_meV_per_atom": 13, "magnetic_order": "antiferromagnetic", "kind_of_order_is_decided_in_this_method": false}, "notes_on_the_results": {"notes": ["No hyperfine field is given, since in our tests at Eu and Gd its contact part was 3 to 8 times the whole measured field.", "The remaining notes are on the crystal's structure and ground state.", "The magnetic order is undecided, since the lowest states are too close to rank with confidence.", "The gap depends on the order: in r²SCAN+rVV10 and on the same k-points, another state, with a net moment of 14.0 μB per formula unit, has a gap that is 0.40 eV narrower.", "At its size, the gap in r²SCAN+rVV10 is typically 20 to 40% too narrow, by our tests, and can be under half the real one."]}, "run_times": {"this_property": ["r²SCAN+rVV10 single point with electric field gradients (10 atoms, 200 k-points, spin-polarised): 25 s on 16 vCPUs (AMD EPYC)."]}}